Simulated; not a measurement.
{"formula": "Sr2Ag2TeSeF2", "space_group": "P4mm", "property": "refractive index and optical absorption", "method": {"name": "r²SCAN by independent particles, moved to HSE06's gap, without excitons, local fields, phonons or spin–orbit coupling", "program": "dft", "known_error": "In our tests on 54 crystals with direct gaps over 1.2 eV, it missed the refractive index measured below the gap by 3% on average, while Abbe numbers were about a quarter too high, and absorption near the edge was often only half the measured."}, "notes": ["If p, d or f levels of Te form a band edge, spin–orbit coupling mixes them, which can shrink the spread between polarisations.", "The onsets share the error of HSE06's gap. In our tests on 80 compounds of Cu or Ag, HSE06 missed the measured gap by 0.35 eV on average, and was usually too narrow.", "The remaining notes are on the crystal's structure and ground state.", "r²SCAN puts Cu's and Ag's filled d levels too high, so such a compound's gap is typically 0.6 to 1.1 eV too narrow, and can close.", "With spin–orbit coupling a gap in r²SCAN is usually too narrow, so it needn't be nearer the real one than the gap without."], "caution": "Some of these results are doubtful; see the notes after them.", "structure": {"cell": {"a": 4.245, "c": 9.521}, "sites": [["Ag", "2c", 0.5, 0, 0], ["Sr", "1a", 0, 0, 0.3356], ["Sr", "1b", 0.5, 0.5, 0.6172], ["Te", "1a", 0, 0, 0.794], ["Se", "1b", 0.5, 0.5, 0.1902], ["F", "2c", 0.5, 0, 0.4791]], "relaxed_in": "r²SCAN", "starting_structure": "a calculated one from the Open Quantum Materials Database"}, "values": {"refractive_index_at_long_wavelengths": 2.38, "electronic_permittivity": 5.67, "refractive_index_at_589_nm": 2.61, "refractive_index_at_589_nm_by_polarisation": {"across c": 2.64, "along c": 2.54}, "birefringence_at_long_wavelengths": 0.006, "birefringence_at_589_nm": 0.099, "abbe_number": null, "onset_of_direct_absorption_at_1_per_μm_eV": 1.98, "onset_above_band_gap_eV": 0.05, "onset_of_direct_absorption_at_10_per_μm_eV": 3.78, "direct_absorption_at_589_nm_per_μm": 2.0, "efficiency_of_an_ideal_solar_cell_0.5_μm_thick_by_direct_absorption_percent": 21.7}, "ground_state": {"method": "r²SCAN", "program": "dft", "energy_above_hull_meV_per_atom": 17, "magnetic_order": "none"}, "notes_on_the_results": {"notes": ["Every transition is moved up by 0.42 eV, which makes the least direct gap 1.93 eV, as in HSE06. That is also its band gap.", "The transition across r²SCAN's least direct gap, at Γ, is allowed: its Kane energy 2|p|²/m is 2.18 eV, as a mean over polarisations (3.3 across c and 0.00 along c). That is summed over the 2 transitions within about 0.03 eV of the lowest.", "Some polarisation reaches 1 per μm at 1.96 eV, and at 3.11 eV all of them do, a spread of 1.15 eV. By axis, it is first reached at 1.96 eV across c and 3.11 eV along c.", "Up to 9 eV, the mean ε₂, smoothed by 0.1 eV, has peaks of 8.2 at 4.6 eV, 13 at 5.7 eV and 6.6 at 6.4 eV.", "Light of 589 nm lies above the direct gap, so the index there is the real part of a complex one, which we haven't tested and which can change fast with the wavelength. The mean index rises by 0.0501 from 656 to 486 nm, for an Abbe number of 32.1, which doesn't count, since the crystal absorbs at or near those wavelengths.", "Sunlight (AM1.5G) offers 16.1 mA/cm² above the band gap of 1.93 eV, of which a film 500 nm thick on a mirror, with no reflection at its front, absorbs 14.5. With only the radiative loss of a perfect absorber with that gap, a film's efficiency would be 21.7%.", "Spin–orbit coupling, which is left out, narrows the least direct gap by 0.20 eV, and may move the onsets by as much. The absorption at 589 nm could then be much stronger."]}, "run_times": {"this_property": ["HSE06 single point (8 atoms, 64 k-points): 12 s on 16 vCPUs (AMD EPYC).", "r²SCAN single point with independent-particle optics (8 atoms, 100 k-points, 50-point k-mesh for the optics, 95 bands, k·p interpolation between the k-points): 42 s on 4 vCPUs (AMD EPYC).", "r²SCAN single point with independent-particle optics (8 atoms, 100 k-points, 1 k-point for the optics, 24 empty bands): 15 s on 4 vCPUs (AMD EPYC).", "Together these used 7.0 vCPU-minutes."]}}